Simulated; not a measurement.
{"formula": "Ni2VGa", "space_group": "Fm-3m", "property": "the formation energy and the cohesive energy", "method": {"name": "the RPA on formation and cohesion, starting from the crystal as relaxed in r²SCAN", "program": "VASP 6.6.1", "as_run": ["VASP calculated the energy by the RPA, with exact exchange, on r²SCAN's orbitals, for the structure that r²SCAN relaxed, and moved no atom."], "by_quantity": ["formation energy: RPA"], "in_general": "Exact exchange plus correlation in the random-phase approximation (RPA), on r²SCAN's orbitals, for the relaxed crystal, its elements and most free atoms, without vibrations. It takes metals and magnets. In our tests it missed 41 measured formation enthalpies by 0.05 eV per atom on average, and r²SCAN by 0.07. Twelve light insulators' cohesive energies were 0.1 to 0.4 eV per atom below the measurements in Goldzak et al. (2022). VASP gives the exchange and correlation energies. In a second check, our DFT code repeats them for the crystal and most elements, but no free atom. Our own scripts combine and extrapolate runs with several cutoffs, k-meshes, boxes and frozen cores.", "caveats": ["The error is judged from the changes with the k-mesh and from tests against a second program. It leaves out the RPA's own error.", "The RPA's orbitals, r²SCAN's and not PBEsol's, were chosen here partly because they matched measured energies and volumes slightly better, in tests that may have included this crystal."]}, "notes": ["VASP calculated the energy by the RPA, with exact exchange, on r²SCAN's orbitals, for the structure that r²SCAN relaxed, and moved no atom.", "The error is judged from the changes with the k-mesh and from tests against a second program. It leaves out the RPA's own error. Between two forms of one formula the elements cancel, which usually leaves an error of 0.01 to 0.025 eV per atom. The calculations went as far as 125 k-points for Ni₂VGa."], "structure": {"cell": {"a": 5.741}, "sites": [["Ni", "8c", 0.25, 0.25, 0.25], ["V", "4a", 0, 0, 0], ["Ga", "4b", 0.5, 0.5, 0.5]], "relaxed_in": "r²SCAN", "starting_structure": "a measured one from the Crystallography Open Database"}, "values": {"formation_energy_by_the_RPA_in_eV_per_atom": -0.31, "cohesive_energy_by_the_RPA_in_eV_per_atom": null}, "notes_on_the_results": {"notes": ["Formation energy by the RPA: −0.31 ± 0.04 eV per atom, from ferromagnetic fcc Ni (space group Fm-3m), bcc V (space group Im-3m) and α-Ga (space group Cmce), whose energies were found beforehand. r²SCAN makes the moments of metallic Ni too large, so the magnetic part of its energy is the RPA's on PBEsol's orbitals, which in VASP changes the metal's energy by only 0.001 eV for each Ni atom. Solid Ni, V and Ga are as r²SCAN+rVV10 relaxed them.", "r²SCAN itself gives a formation energy of −0.304 eV per atom.", "There is no cohesive energy by the RPA, since this set-up has no energy for a free atom of V. r²SCAN itself gives a cohesive energy of 4.51 eV per atom."], "on_the_method": {"uncertainty_of_the_calculation": {"formation energy": "0.04 eV per atom"}}}, "run_times": {"this_calculation": ["Choice of k-meshes: 1 s on 4 vCPUs (Intel Xeon).", "VASP, r²SCAN ground state (4 atoms, 18×18×18 k-mesh): 3.3 min on 16 vCPUs (AMD EPYC).", "VASP, RPA@r²SCAN total energy with its ground state (4 atoms, 3×3×3 k-mesh, 540 eV cutoff, all bands, 360 eV response cutoff): 7.2 min on 32 vCPUs (Intel Xeon).", "VASP, EXX@r²SCAN energy with its ground state, 2 runs (4 atoms, 3×3×3 k-mesh): 30 to 61 s each on 16 vCPUs.", "VASP, RPA@r²SCAN total energy at reduced cutoffs with its ground state, 3 runs (4 atoms, 400 eV cutoff, bands to 220 eV, 150 eV response cutoff): from 93 s (3×3×3 k-mesh) to 11 min (5×5×5 k-mesh) on 16 vCPUs, summing to 17 min.", "Together these used 9.7 vCPU-hours."]}}